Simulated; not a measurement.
{"formula": "Mg2Zn5Ga3", "space_group": "Ibam", "property": "orbital make-up of the electronic states", "method": {"name": "r²SCAN, with Löwdin's projections of the states", "program": "our DFT code", "known_error": "In our tests on 61 crystals, our DFT code and VASP agreed within 0.05 eV on a centre and 1 point on a share nine times in ten, but another choice of orbitals often changes a share by 10 to 60% of itself, and typically moves a centre by 0.1 eV, or by 0.3 for an early metal's d and 0.7 for a metal's p."}, "notes": ["Our DFT code projects the states on free atoms' orbitals, made orthogonal by Löwdin's method, and our own script averages over energy, so counts and shares are approximate.", "A shell's centre is the mean energy of the middle 80% of its filled states, over all its element's atoms, and its marks are the means around their 10% and 90% points. Its count includes its share of the bonds, so a formally empty shell has one too.", "In our tests against measurement (in arXiv:1505.05245 and arXiv:2007.11150), r²SCAN put the d states of Zn and Cd 1.6 to 3.2 eV too high.", "Energies are from the Fermi level, and states are counted down to −17 eV. A shell may have gaps between its marks, so its centre is a mean and needn't be a level. Weight in a distant band can pull a mark far out, and the centre too.", "Densities of states are of both spins, and are converged to about 5%, except beside narrow peaks and in dips. Those at the Fermi level are averaged over about 0.1 eV, so beside a steep edge they take in its tail."], "caution": "Some of these results are doubtful; see the notes after them.", "values": {"filled_shells": {"Zn 3d": {"electrons_per_atom": 10.0, "centre_eV": -7.71, "lower_mark_eV": -8.2, "upper_mark_eV": -7.2}, "Ga 4s": {"electrons_per_atom": 1.5, "centre_eV": -6.7, "lower_mark_eV": -9.7, "upper_mark_eV": -2.2}, "Ga 4p": {"electrons_per_atom": 3.4, "centre_eV": -3.15, "lower_mark_eV": -7.4, "upper_mark_eV": -0.6}}, "states_at_the_fermi_level_per_eV_per_atom": 0.2, "mean_states_per_eV_per_atom_in_ranges_from_the_fermi_level": {"−1.5 to 0 eV": 0.34, "−0.3 to 0 eV": 0.26, "0 to 0.3 eV": 0.23, "0 to 1.5 eV": 0.24}, "shares_at_the_fermi_level_percent": {"Ga 4p": 51, "Ga 4s": 5, "Zn 3d": 2, "the rest": 43}, "states_at_the_fermi_level_per_eV_per_atom_of_its_element": {"Zn 3d": 0.008, "Ga 4s": 0.032, "Ga 4p": 0.34}}, "structure": {"cell": {"a": 10.845, "b": 11.62, "c": 5.44}, "sites": [["Mg", "8j", 0.1258, 0.2434, 0], ["Zn", "4a", 0, 0, 0.25], ["Zn", "8f", 0.2512, 0, 0.25], ["Zn", "8j", 0.1241, 0.6465, 0], ["Ga", "4b", 0.5, 0, 0.25], ["Ga", "8j", 0.1272, 0.8544, 0]], "relaxed_in": "r²SCAN", "starting_structure": "a calculated one from the Alexandria database"}, "ground_state": {"method": "r²SCAN", "program": "our DFT code", "energy_above_hull_meV_per_atom": 60, "magnetic_order": "none"}, "notes_on_the_results": {"notes": ["Within 1.5 eV of the Fermi level the density of states, per eV and atom and averaged over about 0.1 eV, is highest (0.40) at −0.55 eV. Within 1.5 eV of the Fermi level it is lowest (0.20) at the Fermi level.", "The rest of the states lies in shells that aren't named, such as most elements' outer s, or in no orbital, as between the atoms. At the Fermi level it is so large that the named shells are a poor description. Most metals' empty p shells aren't projected on, so their neighbours' counts and shares take in part of that weight."]}, "run_times": {"this_property": ["Our DFT code, r²SCAN single point with density of states (20 atoms, 7×7×7 k-mesh, 13×13×13 k-mesh for the density of states): 2.9 min on 16 vCPUs (Intel Xeon)."]}}